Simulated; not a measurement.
{"formula": "Ag2GeF8", "space_group": "C2/m", "property": "magnetic ground state among collinear orders", "method": {"name": "r²SCAN+rVV10", "program": "dft", "known_error": "On insulators without a U in our tests, it told rightly whether a magnet has a net moment or is an antiferromagnet in 124 of 135, missed measured ordered moments by 0.4 μB on average, and gave an order to 9 of 22 that really have none. Its competing phases and elements may have used one too. Put on one zero, their energies agreed within 0.13 meV per atom in nine of ten, but about one magnetic run in fifty ended in another state."}, "notes": ["The moments are spins alone, and a site's is that within a sphere whose radius is about 0.4 of its atom's shortest bond.", "A label such as F1 counts that element's sites, in the structure's order.", "Without a U, the gap in r²SCAN+rVV10 of a compound with moments on an open d shell can be several times too narrow."], "caution": "Some of these results are doubtful; see the notes after them.", "values": {"magnetic_order": "antiferromagnetic", "kind_of_order_is_decided_in_this_method": true, "net_moment_μB_per_formula_unit": 0.0, "site_moments_μB": {"Ag": [0.53, -0.53], "F1": [0.06, -0.06], "F2": [0.17, -0.17]}, "list_of_orders": [{"order": "the ground state's order (spins opposed in none of the Ag–Ag pairs at 3.31 Å, all at 3.49 Å, none at 4.36 Å and all at 4.62 Å)", "energy_meV_per_magnetic_atom": -9.4}, {"order": "spins opposed in none of the Ag–Ag pairs at 3.31 Å, all at 3.49 Å, half at 4.36 Å and all at 4.62 Å", "energy_meV_per_magnetic_atom": -9.2}, {"order": "spins opposed in none of the Ag–Ag pairs at 3.31 Å, all at 3.49 Å, all at 4.36 Å and all at 4.62 Å", "energy_meV_per_magnetic_atom": -8.2}, {"order": "spins opposed in all of the Ag–Ag pairs at 3.31 Å, all at 3.49 Å, half at 4.36 Å and none at 4.62 Å", "energy_meV_per_magnetic_atom": -6.1}, {"order": "parallel spins", "energy_meV_per_magnetic_atom": 0}]}, "structure": {"cell": {"a": 8.814, "b": 7.048, "c": 4.594, "beta": 98.37}, "sites": [["Ag", "4i", 0.3567, 0, 0.7258], ["Ge", "2a", 0, 0, 0], ["F", "4i", 0.1196, 0, 0.708], ["F", "4i", 0.4113, 0, 0.2449], ["F", "8j", 0.1223, 0.1776, 0.1894]], "relaxed_in": "r²SCAN+rVV10", "starting_structure": "a calculated one from the Alexandria database"}, "ground_state": {"method": "r²SCAN+rVV10", "program": "dft", "energy_above_hull_meV_per_atom": 39}, "notes_on_the_results": {"notes": ["By their coarse meshes of k-points, the list's energies can be several meV off.", "The crystal's relaxation moved far from the starting structure.", "The crystal's strongest bonds, judged by their lengths, formed layers before its relaxation, and now form a three-dimensional network.", "Spins are parallel out to 3.30 Å, and opposed in all of the Ag–Ag pairs at 3.49 Å and in none at 4.37 Å. The pairs that F bridges at over 140° are Ag–F–Ag at 4.59 Å (157°), all opposed.", "This is the lowest state found from 18 collinear starts. The list's distances and energies, per Ag, are from rougher runs with fewer k-points, on the structure relaxed from parallel spins. With the two compared states relaxed and with the full k-points, this state lies 11.0 meV per Ag below parallel spins. The list leaves out further states, from −6.0 up."]}}